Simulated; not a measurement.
{"material": "amorphous SiO₂/largely crystalline HfO₂ with an oxide layer of 50% B and 50% Sc, at 10.9×10¹⁴ cations/cm²", "family": "thinner and thicker dipole layers between amorphous silica and largely crystalline hafnia", "design": {"dopant": "Sc", "codopant": "B", "share": 50, "cations": 12}, "added_cations_1e14_per_cm2": {"B": 5.44, "Sc": 5.44}, "method": "Learned potentials made this structure. NEP89 quenched the two films, and PET-MAD relaxed them, and then, with every mass set to 25 u, melted the middle of the stack at 5000 K, held it at 3200 K for 4.5 ps, cooled it to 1400 K in 9 ps and then to 100 K, and relaxed it. r²SCAN at 500 eV (PAW, Γ point, dipole correction) then relaxed it for up to 12 steps, towards 0.12 eV/Å. Atoms tagged 0 stayed where the potentials put them, and those tagged 2 moved as one body. The undoped stacks' and crystalline oxides' values were calculated beforehand in the DFT code, with the same PAW files. A threshold shift is the vacuum step of a blank, which is the same stack with a layer of HfO₂, less this stack's. The blank's layer has as many cations as this one. What HSE06 adds to the blank is taken from a blank with eight. No cell was tested for whether bonds still join the silica to the hafnia.", "check_against_measurements": "At this dose the method failed its check. With La, Al and Y, mean shifts from the blank were 0.37 V off, where predicting no shift gives 0.29, though the three came out in the measured order. From the stack with no layer, which wasn't the check's zero, they were 0.20 V off. The measured values were interpolated or scaled from other doses, and the other elements and quantities are unchecked at this one. No measured shift was compared for B. Measured with Sc alone, in other stacks: −0.05 V for a whole film of its oxide, with fixed charge taken out (Adachi et al., ECS Transactions 11(4), 157, 2007).", "limits": "There is no silicon channel, gate metal or fixed charge, and the layer was put at the interface by hand. The potentials have no explicit long-range electrostatics. PET-MAD's energies favour large dipoles more than r²SCAN's do, so it probably exaggerates differences between layers. The slab's free faces can set its gap. The melt's height is fixed by an assumed volume for each oxide, which the added thickness mostly repeats.", "note": "This is one small glass. Its step scatters from glass to glass by 0.6 to 1.2 V, depending on the layer, so only the mean of many is a prediction. A state's shares are as the DFT code divides it among the atoms, and another division would give other shares.", "zero_of_the_shifts": "The blank only adds HfO₂ to HfO₂, which should shift nothing, yet its vacuum step lies 0.41 ± 0.05 V from that of the stack with no layer, for an unknown cause. So the zero of these shifts is unsure by about that much, and those from the blank were mostly more negative than the measured ones. This layer's mean shift is negative from the blank and positive from the stack with no layer, so the calculation doesn't show which way it moves a threshold.", "threshold_shift_of_all_cells_V": {"mean": -0.246, "standard_error": 0.081, "cells": 127, "mean_from_the_stack_with_no_layer": 0.161}, "r2SCAN": {"vacuum_step_hafnia_less_silica_eV": -2.392, "slab_gap_eV": 3.656, "highest_filled_state_shares": {"O": 0.94, "Si": 0.01, "Hf": 0.01, "Sc": 0.03, "B": 0.01}, "lowest_empty_state_shares": {"O": 0.43, "Si": 0.0, "Hf": 0.57, "Sc": 0.01, "B": 0.0}, "threshold_shift_V": 0.582, "largest_force_left_eV_per_angstrom": 0.102, "dopants": {"B": {"effective_coordination_number": 3.23, "oxygen_bond_angstrom": 1.404, "share_of_its_oxygens_on_Si": 0.19, "share_of_its_oxygens_on_Hf": 0.44}, "Sc": {"effective_coordination_number": 4.53, "oxygen_bond_angstrom": 2.053, "share_of_its_oxygens_on_Si": 0.3, "share_of_its_oxygens_on_Hf": 0.63}}, "Si_O_Si_bridges": 41, "oxygens_on_one_Si": 14, "O_O_bonds": 0}, "structure_from_the_learned_potentials": {"cell_angstrom": [10.5, 10.5, 30.0], "elements": "O Si Si Si O O O Si O O O Si Si O Si O Si Si Si O Si O O Si O O O Si Si O O O O O Si O O Si O O Si O O O O Si O O Si O O O O Si O Si O O O Si Si O O Si O O O O O O O O Hf O O Hf O O O O Hf O O Hf Hf O Hf O O O Hf O Hf O O O O O Hf O Hf O O O Hf O O Hf O O Hf Hf O O Hf O O O O Hf Hf O O O O Hf O Hf O O Hf O O O Hf O O O Hf O Hf O O Hf O O O Sc O Sc O B O B O O O O O B O O O Sc Sc B O Sc O Sc B O B O", "tags": "111000111110010001101110010110011100010110000011001010110000011100100001212122111212211222111112212121112212111121222211221111222212112222221121111111111111111111111111111111", "positions_angstrom": [[3.899, 3.243, 12.44], [1.749, 8.336, 11.272], [6.536, 7.256, 9.327], [1.159, 3.825, 6.086], [6.919, 7.622, 6.102], [6.469, 1.469, 6.323], [4.341, 5.829, 12.13], [0.49, 5.478, 11.272], [1.511, 10.032, 14.656], [8.784, 0.614, 13.267], [4.508, 6.999, 16.909], [8.874, 3.632, 6.411], [10.361, 4.846, 8.587], [3.509, 0.79, 14.258], [3.841, 4.795, 5.89], [1.033, 4.197, 7.673], [7.846, 0.888, 7.001], [8.156, 0.811, 10.167], [4.226, 9.194, 10.075], [4.77, 3.497, 5.491], [7.806, 1.783, 12.771], [9.774, 0.764, 10.158], [0.768, 7.086, 11.06], [8.081, 8.376, 6.986], [1.217, 0.791, 8.323], [9.576, 5.523, 12.099], [1.856, 8.238, 7.504], [6.015, 10.145, 11.979], [0.496, 10.442, 9.534], [8.982, 2.022, 6.705], [10.392, 9.069, 8.955], [7.89, 2.101, 11.148], [7.413, 6.474, 10.485], [0.132, 2.889, 15.957], [2.26, 1.358, 7.22], [3.602, 4.779, 7.489], [3.718, 9.927, 8.713], [4.439, 0.226, 17.407], [2.317, 4.683, 5.298], [7.29, 10.163, 10.942], [3.544, 4.538, 11.547], [7.567, 8.204, 8.545], [1.594, 2.268, 6.071], [10.159, 4.002, 5.46], [4.715, 6.122, 5.568], [6.066, 3.047, 6.374], [3.105, 8.095, 10.452], [5.524, 8.254, 10.053], [0.318, 7.854, 7.979], [0.245, 6.421, 8.753], [1.324, 9.865, 10.827], [8.157, 9.908, 6.444], [2.421, 3.446, 15.603], [4.162, 3.597, 8.431], [0.568, 7.74, 14.92], [8.256, 6.51, 11.958], [7.372, 3.883, 5.85], [3.384, 2.216, 8.032], [7.768, 0.681, 8.586], [3.17, 9.232, 7.337], [5.41, 7.195, 6.578], [3.927, 4.098, 9.969], [10.499, 4.407, 10.106], [1.932, 8.477, 14.406], [5.585, 6.609, 8.093], [2.811, 0.039, 6.444], [1.91, 4.848, 11.733], [9.612, 7.793, 6.858], [8.996, 4.578, 7.734], [4.389, 8.449, 6.646], [5.712, 3.369, 7.946], [5.886, 8.825, 12.857], [4.114, 0.041, 24.274], [9.212, 8.163, 17.098], [5.586, 0.042, 22.889], [4.647, 0.191, 20.726], [2.821, 8.799, 24.646], [8.106, 7.041, 22.695], [0.492, 8.742, 21.054], [8.181, 6.987, 19.804], [0.272, 6.97, 16.794], [8.11, 3.542, 22.696], [0.414, 0.066, 19.078], [4.114, 3.542, 24.277], [6.698, 5.295, 23.18], [5.612, 8.83, 21.05], [7.059, 5.425, 19.23], [5.581, 7.043, 22.887], [0.015, 1.792, 24.697], [0.014, 8.793, 24.699], [5.662, 3.319, 17.077], [5.984, 3.599, 19.074], [10.163, 3.384, 20.587], [5.919, 1.742, 21.184], [3.735, 5.133, 20.235], [2.861, 0.043, 22.688], [5.262, 8.791, 24.702], [2.816, 10.239, 20.063], [9.366, 3.542, 24.277], [5.609, 6.924, 19.256], [1.448, 5.296, 23.175], [4.289, 9.368, 16.589], [6.412, 5.476, 17.234], [3.07, 7.58, 19.861], [1.451, 1.794, 23.173], [0.33, 7.045, 22.884], [0.38, 5.29, 21.104], [6.701, 1.792, 23.182], [8.923, 1.885, 20.662], [1.041, 1.863, 21.094], [7.293, 4.687, 14.828], [9.55, 3.772, 17.307], [5.586, 3.543, 22.89], [8.862, 4.401, 19.204], [1.45, 8.794, 23.172], [0.335, 0.044, 22.883], [0.012, 5.294, 24.699], [5.259, 5.293, 24.703], [0.532, 3.025, 18.771], [4.872, 3.496, 20.754], [9.364, 7.043, 24.276], [8.112, 0.036, 22.696], [3.652, 2.103, 20.084], [0.446, 7.123, 18.874], [7.73, 3.354, 16.577], [9.715, 0.099, 20.725], [2.859, 3.544, 22.692], [9.369, 0.04, 24.276], [8.072, 5.295, 24.65], [8.075, 1.794, 24.651], [10.002, 7.01, 20.61], [2.819, 5.298, 24.646], [6.123, 6.476, 15.177], [8.285, 9.596, 19.968], [6.699, 8.793, 23.18], [2.854, 7.052, 22.69], [0.333, 3.545, 22.884], [2.822, 1.795, 24.645], [4.111, 7.044, 24.275], [5.262, 1.792, 24.702], [4.56, 6.896, 20.926], [1.733, 5.293, 17.066], [8.072, 8.792, 24.653], [1.907, 1.467, 19.201], [8.759, 7.986, 12.368], [6.213, 5.254, 21.131], [3.311, 7.876, 15.011], [6.791, 8.643, 19.173], [6.848, 7.88, 17.086], [5.341, 7.011, 13.354], [6.225, 1.07, 12.889], [3.634, 8.12, 16.436], [7.761, 3.154, 13.618], [5.927, 6.733, 16.575], [9.455, 5.483, 16.334], [2.964, 0.88, 17.617], [5.332, 1.411, 16.727], [1.352, 1.807, 14.289], [5.295, 10.32, 18.817], [8.035, 8.271, 16.402], [8.011, 8.756, 15.157], [2.111, 8.355, 12.824], [2.341, 7.95, 17.271], [3.257, 6.184, 18.333], [9.236, 9.246, 13.765], [1.268, 2.73, 15.27], [4.62, 10.36, 11.134], [1.679, 8.855, 19.184], [3.775, 4.226, 17.382], [4.693, 2.257, 13.819], [2.185, 0.715, 14.382], [7.204, 5.895, 13.066], [2.602, 4.3, 16.658], [5.555, 3.759, 15.054]]}, "structure_after_r2SCAN": {"cell_angstrom": [10.5, 10.5, 30.0], "elements": "O Si Si Si O O O Si O O O Si Si O Si O Si Si Si O Si O O Si O O O Si Si O O O O O Si O O Si O O Si O O O O Si O O Si O O O O Si O Si O O O Si Si O O Si O O O O O O O O Hf O O Hf O O O O Hf O O Hf Hf O Hf O O O Hf O Hf O O O O O Hf O Hf O O O Hf O O Hf O O Hf Hf O O Hf O O O O Hf Hf O O O O Hf O Hf O O Hf O O O Hf O O O Hf O Hf O O Hf O O O Sc O Sc O B O B O O O O O B O O O Sc Sc B O Sc O Sc B O B O", "tags": "111000111110010001101110010110011100010110000011001010110000011100100001212122111212211222111112212121112212111121222211221111222212112222221121111111111111111111111111111111", "positions_angstrom": [[3.726, 3.197, 12.4], [1.689, 8.324, 11.192], [6.523, 7.263, 9.319], [1.159, 3.825, 6.086], [6.919, 7.622, 6.102], [6.469, 1.469, 6.323], [4.302, 5.779, 12.075], [0.418, 5.502, 11.255], [1.093, 9.89, 14.428], [8.609, 0.634, 13.271], [4.16, 6.877, 16.796], [8.874, 3.632, 6.411], [10.361, 4.846, 8.587], [3.12, 0.659, 14.076], [3.841, 4.795, 5.89], [1.033, 4.197, 7.673], [7.846, 0.888, 7.001], [8.121, 0.812, 10.168], [4.18, 9.158, 10.06], [4.77, 3.497, 5.491], [7.661, 1.812, 12.742], [9.74, 0.749, 10.178], [0.653, 7.113, 11.021], [8.081, 8.376, 6.986], [1.217, 0.791, 8.323], [9.522, 5.542, 12.115], [1.856, 8.238, 7.504], [5.936, 10.155, 11.953], [0.474, 10.457, 9.527], [8.982, 2.022, 6.705], [10.392, 9.069, 8.955], [7.815, 2.112, 11.125], [7.38, 6.478, 10.494], [-0.184, 2.688, 15.865], [2.26, 1.358, 7.22], [3.602, 4.779, 7.489], [3.718, 9.927, 8.713], [3.993, 0.133, 17.294], [2.317, 4.683, 5.298], [7.217, 10.179, 10.93], [3.462, 4.516, 11.51], [7.567, 8.204, 8.545], [1.594, 2.268, 6.071], [10.159, 4.002, 5.46], [4.715, 6.122, 5.568], [6.066, 3.047, 6.374], [3.039, 8.054, 10.368], [5.493, 8.238, 10.06], [0.318, 7.854, 7.979], [0.245, 6.421, 8.753], [1.316, 9.878, 10.813], [8.157, 9.908, 6.444], [2.074, 3.282, 15.388], [4.162, 3.597, 8.431], [0.307, 7.556, 14.74], [8.204, 6.524, 11.962], [7.372, 3.883, 5.85], [3.384, 2.216, 8.032], [7.768, 0.681, 8.586], [3.17, 9.232, 7.337], [5.41, 7.195, 6.578], [3.89, 4.085, 9.959], [10.431, 4.413, 10.111], [1.653, 8.351, 14.254], [5.585, 6.609, 8.093], [2.811, 0.039, 6.444], [1.85, 4.9, 11.704], [9.612, 7.793, 6.858], [8.996, 4.578, 7.734], [4.389, 8.449, 6.646], [5.712, 3.369, 7.946], [5.823, 8.847, 12.851], [3.362, -0.154, 24.169], [8.871, 7.9, 16.894], [4.834, -0.153, 22.784], [4.121, 0.02, 20.593], [2.07, 8.604, 24.542], [7.355, 6.846, 22.59], [-0.045, 8.54, 20.896], [7.69, 6.843, 19.71], [-0.086, 6.746, 16.554], [7.358, 3.346, 22.591], [-0.076, -0.124, 18.914], [3.362, 3.347, 24.172], [5.946, 5.1, 23.076], [5.085, 8.646, 20.928], [6.6, 5.256, 19.128], [4.83, 6.848, 22.782], [-0.737, 1.596, 24.592], [-0.737, 8.598, 24.595], [5.324, 3.183, 16.889], [5.534, 3.44, 18.933], [9.638, 3.202, 20.445], [5.394, 1.56, 21.058], [3.238, 4.937, 20.026], [2.109, -0.152, 22.584], [4.51, 8.596, 24.598], [2.318, 10.04, 19.906], [8.614, 3.346, 24.173], [5.123, 6.73, 19.134], [0.696, 5.101, 23.07], [3.86, 9.247, 16.545], [6.076, 5.365, 17.133], [2.582, 7.389, 19.69], [0.7, 1.599, 23.069], [-0.422, 6.85, 22.78], [-0.116, 5.091, 20.998], [5.95, 1.597, 23.078], [8.385, 1.72, 20.484], [0.449, 1.633, 20.967], [7.122, 4.669, 14.781], [9.191, 3.593, 17.167], [4.834, 3.348, 22.785], [8.446, 4.301, 19.06], [0.698, 8.599, 23.068], [-0.417, -0.151, 22.779], [-0.739, 5.098, 24.595], [4.508, 5.098, 24.598], [0.072, 2.847, 18.663], [4.391, 3.314, 20.568], [8.612, 6.848, 24.172], [7.36, -0.159, 22.592], [3.104, 1.925, 20.034], [0.011, 6.884, 18.677], [7.384, 3.153, 16.549], [9.217, -0.058, 20.544], [2.107, 3.349, 22.588], [8.617, -0.155, 24.171], [7.321, 5.1, 24.546], [7.323, 1.599, 24.547], [9.549, 6.795, 20.388], [2.067, 5.103, 24.541], [5.84, 6.404, 15.094], [7.788, 9.47, 19.752], [5.948, 8.598, 23.075], [2.103, 6.857, 22.586], [-0.418, 3.35, 22.78], [2.071, 1.6, 24.541], [3.359, 6.849, 24.17], [4.511, 1.597, 24.598], [4.031, 6.702, 20.771], [1.32, 5.078, 16.872], [7.321, 8.597, 24.548], [1.407, 1.28, 19.084], [8.666, 8.004, 12.4], [5.65, 5.072, 21.014], [2.995, 7.781, 14.939], [6.294, 8.488, 19.056], [6.485, 7.796, 17.0], [5.26, 7.01, 13.245], [6.08, 1.103, 12.843], [3.273, 7.98, 16.331], [7.666, 3.18, 13.59], [5.588, 6.632, 16.475], [9.022, 5.254, 16.032], [2.518, 0.784, 17.512], [4.864, 1.299, 16.553], [0.952, 1.672, 14.08], [4.834, 10.244, 18.711], [7.674, 8.207, 16.295], [7.658, 8.878, 15.149], [2.094, 8.262, 12.731], [1.931, 7.752, 17.131], [2.865, 6.004, 18.144], [9.014, 9.295, 13.802], [0.91, 2.561, 15.097], [4.528, 10.325, 11.132], [1.202, 8.655, 19.003], [3.413, 4.104, 17.163], [4.403, 2.122, 13.76], [1.795, 0.584, 14.159], [7.142, 5.919, 13.074], [2.24, 4.13, 16.446], [5.348, 3.645, 14.925]]}, "run_times": ["melt and quench of 2 cells with the learned potential PET-MAD, 64 runs (174 atoms): 3,039 to 5,379 s each on 4 vCPUs (AMD EPYC).", "r²SCAN relaxation, 127 runs (174 atoms): 98 to 826 s each on 16 vCPUs (AMD EPYC, Intel Xeon).", "HSE06 single point, 4 runs (174 atoms): 584 to 919 s each on 16 vCPUs (AMD EPYC, Intel Xeon)."]}